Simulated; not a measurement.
{"formula": "Sr2Ca3Sb3", "space_group": "P6_3/mcm", "property": "band gap", "method": {"name": "HSE06, without phonons or spin–orbit coupling", "program": "dft", "known_error": "In our tests HSE06 closed several narrow gaps, of up to 0.3 eV, and an optical one of 0.75 eV. A zero can also be false where the real crystal has a lower symmetry."}, "caution": "The crystal's structure or ground state is in some doubt; see the notes after the results.", "values": {"band_gap_eV": 0.0}, "structure": {"cell": {"a": 9.183, "c": 7.298}, "sites": [["Sr", "4d", "1/3", "2/3", 0], ["Ca", "6g", 0.2512, 0, 0.25], ["Sb", "6g", 0.6153, 0, 0.25]], "relaxed_in": "r²SCAN+rVV10", "starting_structure": "a calculated one, made by putting other elements into a structure from the Materials Project or the Crystallography Open Database and relaxing it with the learned potential PET-OMat"}, "ground_state": {"method": "r²SCAN+rVV10", "program": "dft", "energy_above_hull_meV_per_atom": 27, "band_gap_eV": 0.0, "band_gap_with_spin_orbit_eV": 0.0, "magnetic_order": "ferromagnetic", "kind_of_order_is_decided_in_this_method": false}, "notes_on_the_results": {"notes": ["The valence and conduction bands overlap, by at least 0.49 eV.", "It isn't counted as a half-metal in HSE06: the minority spin has a gap of 0.20 eV, but the Fermi level lies at or beyond its upper edge.", "The remaining notes are on the crystal's structure and ground state.", "The magnetic order is undecided, since a rougher run with opposed spins, which are slight within the atomic spheres, ended near or below parallel spins and wasn't followed up. DFT often gives a metal weak moments that the real one lacks, so this one's may not be real."]}, "run_times": {"this_property": ["HSE06 single point with band energies (16 atoms, 36 k-points, bands at 2 k-points, spin-polarised): 53 s on 32 vCPUs (AMD EPYC)."]}}